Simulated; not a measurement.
{"formula": "Cd4As2I3", "space_group": "Pa-3", "property": "relaxed structure and ground state", "method": {"name": "RPBE", "program": "dft", "in_general": "The crystal is relaxed with density functional theory in a plane-wave PAW code, using RPBE, a GGA functional, with spin. DFT starts from a learned potential's guess (PET-MAD or PET-OMat) where that lies near the starting structure, and from the starting structure too where the guess goes far. A few collinear magnetic orders are tried wherever a moment survives, and the relaxation keeps the starting symmetry unless such an order lowers it. All this is at 0 K, for perfectly ordered crystals, without zero-point energy, spin–orbit coupling, a Hubbard U or long-range dispersion forces.", "caveats": ["Spin–orbit coupling, which is left out, may narrow this gap. In our tests on 207 iodides, pooled over methods from PBE and r²SCAN to hybrids and G₀W₀, it took 0.2 eV off the gap in the median, and up to 0.5."]}, "structure": {"cell": {"a": 13.576}, "sites": [["Cd", "8c", 0.224, 0.224, 0.224], ["Cd", "24d", 0.0006, 0.2435, 0.5408], ["As", "8c", 0.1125, 0.1125, 0.1125], ["As", "8c", 0.447, 0.447, 0.447], ["I", "24d", 0.0641, 0.7326, 0.6817]], "relaxed_in": "RPBE", "starting_structure": "a measured one from the Crystallography Open Database", "before_relaxation": {"space_group": "Pa-3", "cell": {"a": 12.993}, "sites": [["Cd", "8c", 0.2176, 0.2176, 0.2176], ["Cd", "24d", 0.0048, 0.2417, 0.5341], ["As", "8c", 0.1033, 0.1033, 0.1033], ["As", "8c", 0.4467, 0.4467, 0.4467], ["I", "24d", 0.0631, 0.7433, 0.6862]]}}, "values": {"volume_Å3_per_atom": 34.75, "density_g_per_cm3": 5.2, "formation_energy_eV_per_atom": -0.364, "band_gap_eV": 1.12, "least_direct_gap_eV": 1.12, "magnetic_order": "none"}, "measured": ["Measured at an unlisted temperature: a = 12.993 Å (Gallay et al., Acta Crystallographica B, 1975; COD 1001624). The relaxed volume is 14.1% larger. In the measured cell, the relaxed fractional coordinates put every atom within 0.21 Å of its measured place."], "notes_on_the_results": {"notes": ["Relaxed Cd₄As₂I₃: space group Pa-3, 72 atoms in the primitive cell, 34.75 Å³ per atom, 5.20 g/cm³", "Neighbours: Cd1 has 1 As at 2.62 Å and 3 I at 2.99 Å [CdAsI₃, with angles of 92 and 124°]. Cd2 has 2 As at 2.66 and 2.69 Å (147° apart) and 2 I at 3.16 and 3.34 Å [CdAs₂I₂, with angles of 78 to 147°; 2 more I at 3.87 to 3.98 Å]. As1 has 4 Cd (1 at 2.62 and 3 at 2.66 Å). As2 has 1 As at 2.49 Å and 3 Cd at 2.69 Å. I has 3 Cd (1 at 2.99, 1 at 3.16 and 1 at 3.34 Å). The shortest Cd–Cd distance is 3.95 Å.", "Formation energy: −0.364 eV per atom, from hcp Cd (space group P6_3/mmc), grey As (space group R-3m) and solid I₂ (space group Cmce).", "Magnetism: no moments survive from a start with parallel spins.", "Band gap (RPBE): 1.12 eV, direct, at Γ. Spin–orbit coupling, which is left out, may narrow this gap. In our tests on 207 iodides, pooled over methods from PBE and r²SCAN to hybrids and G₀W₀, it took 0.2 eV off the gap in the median, and up to 0.5."]}, "run_times": {"this_calculation": ["The learned potential PET-MAD, first guess at the structure, which DFT may not use (72 atoms): 12 s on 4 vCPUs (Intel Xeon).", "RPBE single point, 2 runs (72 atoms): 23 s (4 k-points, spin-polarised) and 68 s (3×3×3 k-mesh) on 16 vCPUs (AMD EPYC).", "RPBE relaxation (72 atoms, 4 k-points, 7 steps): 43 s on 16 vCPUs (AMD EPYC).", "RPBE single point with band energies, 2 runs (72 atoms, 4 k-points): 35 s (bands at 3 k-points) and 2.5 min (bands at 24 k-points) on 16 vCPUs.", "Together these used 85 vCPU-minutes."]}}